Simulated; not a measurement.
{"reaction": "YCp2(vinyl) → YCp2 + vinyl", "what": "Loss of vinyl from bis(cyclopentadienyl)(vinyl)yttrium as a radical, in the gas", "ligands": {"Cp": "cyclopentadienyl", "vinyl": "vinyl"}, "about": "Each species is calculated as one uncharged molecule in vacuum, in its lowest form found, whatever its form in a real solid, liquid or vapour. Molecules are chosen to fill series, and some have never been made.", "series": ["Loss of vinyl from MCp2(vinyl) as a radical, in the gas", "Loss of X from YCp2X as a radical, in the gas", "Loss of vinyl from Y(vinyl)Z2 as a radical, in the gas"], "method": {"program": "The DFT code, in Gaussian basis sets, with all electrons and scalar relativity (X2C).", "structures": "Shapes, conformers and spins were searched with the learned potential OrbMol-v2. The lowest few of each spin were then relaxed in PBE0-D3(BJ), which also gave the harmonic vibrations. That used x2c-TZVPPall on C and H, and the energies' basis on other atoms.", "energies": "Single points on those structures, each with a search for lower electronic states, in x2c-TZVPPall (quadruple zeta from K on) with added diffuse functions, and with no counterpoise correction. Open shells are unrestricted, and so is a singlet where that lowers it. Each species has the spin that is lowest in ωB97M-V, which is the main method. ωB97M(2) is a double hybrid. Its second-order term can fail badly for a partly filled d shell, above all in the first row.", "CCSD(T)": "On restricted Hartree–Fock orbitals, in x2c-TZVPPall, plus MP2's change on going to x2c-QZVPPall with added diffuse functions. Hf to Hg instead have cc-pwCVTZ-PP and cc-pwCVQZ-PP, with core potentials. The valence is correlated, with any shells just under it, and the rest is frozen. It isn't extrapolated to a complete basis.", "thermal_terms": "An ideal gas at 1 bar, of rigid rotors with PBE0-D3(BJ)'s unscaled harmonic vibrations. The entropy of modes under about 100 cm⁻¹ is damped by Grimme's formula. Only one conformer counts, so entropies and free energies of floppy molecules are rough. All the methods share these terms, and the spin–orbit shift.", "charges_and_bond_orders": "Intrinsic charges and spin populations come from the DFT code's own form of intrinsic atomic orbitals, and bond orders are Wiberg–Mayer indices in similar orbitals.", "spin_orbit_coupling": "Its shift is that of self-consistent two-component PBE0, in a triple-zeta basis with spin–orbit core potentials on heavy atoms. A light degenerate radical has its first-order lowering instead, and a free F, Cl or Br atom has its hydride's shift plus that lowering (an atom's from the DFT code's built-in PBE atom)."}, "check_against_measurements": "This reaction counts as unchecked, as the check had too few cases like it. On 30 measured transition metals' bond enthalpies (nearly all to F, Cl or methyl, and none of them to Zr or Hf), ωB97M-V is off by a mean of 18 kJ/mol (4.8%), and passes the marks that were set beforehand.", "check_of_the_search": "Of 139 random reactions that were searched again, with 2.5 times the effort and other random starts, 0 of 263 species and 2 of 32 saddles came out over 4 kJ/mol lower. The largest fall in a barrier was 41 kJ/mol (13%). The reaction enthalpies moved by a mean of 0.1 kJ/mol (0.04%). That leaves out 1 whose repeat hadn't ended.", "doubts": ["Some of these results are doubtful; see the notes after them."], "products_less_reactants": {"enthalpy_at_298_K_kJ_per_mol": {"ωB97M-V": 353.3, "PBE0-D3(BJ)": 330.5, "r²SCAN-D4": 323.7, "ωB97M(2)": 342.8, "CCSD(T)": 345.9}, "agreement": "The 5 values agree on its sign. They span 30 kJ/mol, or 8% of ωB97M-V's.", "its_parts_kJ_per_mol": {"ωB97M-V electronic energy": 360.9, "spin–orbit shift": 0.0, "PBE0-D3(BJ) zero-point energy": -9.1, "heating to 298 K": 1.4}, "PBE0-D3(BJ)_entropy_at_298_K_J_per_mol_K": 172, "ωB97M-V_Gibbs_energy_at_1_bar_kJ_per_mol": {"298 K": 302, "500 K": 266, "700 K": 231}, "D3(BJ)_dispersion's_part_of_PBE0's_value_kJ_per_mol": 14.6}, "the_broken_bond_in_PBE0-D3(BJ)": {"ligand": "vinyl", "distances_Å": {"Y–C": 2.321}, "bond_order": 0.69, "relaxed_force_constant_N_per_m": 161, "ligand's_intrinsic_charge_e": -0.4, "ligand's_Bader_charge_e": -0.67, "electronic_energy_to_part_the_unrelaxed_fragments_kJ_per_mol": 368, "their_relaxation_afterwards_kJ_per_mol": {"the rest": -1, "the ligand": -29}}, "ceilings_on_the_rate": {"method": "A rough ceiling, as no path was searched: the equilibrium constant, times the rate at which the two products would rejoin if every collision of hard spheres 5 Å across did so, and at most kT/h. A barrier to rejoining, a change of spin or the need to line up makes the real rate lower, perhaps by powers of ten. It's the forward rate alone, in the high-pressure limit, so a small molecule at a reactor's pressure can be far slower, and a surface far faster. The rates aren't checked against measurements, and an error of 10 kJ/mol changes one 8-fold at 300 °C. The methods share their entropies, whose error can be tenfold too, and isn't in the spread.", "200 °C": {"log10_of_the_rate_per_s": {"ωB97M-V": -20.0, "PBE0-D3(BJ)": -17.5, "r²SCAN-D4": -16.7, "ωB97M(2)": -18.8, "CCSD(T)": -19.2}, "spread_across_methods_in_powers_of_ten": 3.3, "in_ωB97M-V": {"set_by": "the products' parting", "ΔH_kJ_per_mol": 352, "log10_of_the_prefactor_of_exp(−ΔH/RT)_per_s": 18.8}}, "300 °C": {"log10_of_the_rate_per_s": {"ωB97M-V": -13.2, "PBE0-D3(BJ)": -11.1, "r²SCAN-D4": -10.5, "ωB97M(2)": -12.3, "CCSD(T)": -12.5}, "spread_across_methods_in_powers_of_ten": 2.7, "in_ωB97M-V": {"set_by": "the products' parting", "ΔH_kJ_per_mol": 350, "log10_of_the_prefactor_of_exp(−ΔH/RT)_per_s": 18.7}}, "400 °C": {"log10_of_the_rate_per_s": {"ωB97M-V": -8.4, "PBE0-D3(BJ)": -6.7, "r²SCAN-D4": -6.2, "ωB97M(2)": -7.6, "CCSD(T)": -7.9}, "spread_across_methods_in_powers_of_ten": 2.3, "in_ωB97M-V": {"set_by": "the products' parting", "ΔH_kJ_per_mol": 349, "log10_of_the_prefactor_of_exp(−ΔH/RT)_per_s": 18.7}}}, "species": [{"species": "YCp2(vinyl)", "name": "bis(cyclopentadienyl)(vinyl)yttrium", "formula": "C12H13Y", "spin": "singlet", "starts_relaxed": {"by the learned potential": 32, "by DFT, until clearly higher": 1}, "in_PBE0-D3(BJ)": {"bonds_to_the_centre": [{"ligand": "Cp", "count": 2, "binds": "by 5 of its 5 possible donor atoms", "distances_Å": {"Y–C": [2.623, 2.63, 2.631, 2.633, 2.635]}, "sum_of_those_bonds'_orders": 1.03, "ligand's_intrinsic_charge_e": -0.41}, {"ligand": "vinyl", "count": 1, "distances_Å": {"Y–C": 2.321}, "bond_order": 0.69, "relaxed_force_constant_N_per_m": 161, "ligand's_intrinsic_charge_e": -0.4}], "angles_degrees": {"C–Y–Cp": [113], "Cp–Y–Cp": [133]}, "centre's_charge_e": {"intrinsic": 1.21, "Bader": 1.95}, "dipole_moment_D": 0.76, "highest_filled_level_eV": -6.37, "orbital_gap_eV": 5.19, "zero_point_energy_kJ_per_mol": 544.3, "entropy_at_298_K_J_per_mol_K": 487, "strongest_harmonic_infrared_bands_[cm⁻¹,km/mol]": [[340, 65], [792, 346], [799, 81], [895, 58], [2805, 104]], "atoms_Å": "Y 0.000 0.000 0.000; C 1.240 0.136 2.307; C 0.184 -0.782 2.505; C 0.458 -1.927 1.734; C 1.684 -1.721 1.062; C 2.171 -0.449 1.425; H 1.333 1.106 2.775; H -0.684 -0.631 3.128; H -0.161 -2.810 1.673; H 2.180 -2.426 0.410; H 3.093 -0.002 1.086; C 0.321 2.211 -1.399; C 1.610 1.651 -1.258; C 1.643 0.450 -1.995; C 0.374 0.268 -2.587; C -0.440 1.361 -2.223; H -0.022 3.137 -0.959; H 2.430 2.078 -0.700; H 2.495 -0.206 -2.099; H 0.085 -0.549 -3.233; H -1.471 1.508 -2.506; C -2.439 -1.039 -0.289; C -2.292 0.121 0.344; H -1.568 -1.604 -0.703; H -3.356 -1.590 -0.494; H -3.199 0.596 0.711"}}, {"species": "YCp2", "name": "bis(cyclopentadienyl)yttrium", "formula": "C10H10Y", "spin": "doublet", "⟨S²⟩_in_ωB97M-V": 0.751, "starts_relaxed": {"by the learned potential": 32, "by DFT, until clearly higher": 3}, "in_PBE0-D3(BJ)": {"bonds_to_the_centre": [{"ligand": "Cp", "count": 2, "binds": "by 5 of its 5 possible donor atoms", "distances_Å": {"Y–C": [2.611, 2.612, 2.614, 2.622, 2.627]}, "sum_of_those_bonds'_orders": 1.11, "ligand's_intrinsic_charge_e": -0.4}], "angles_degrees": {"Cp–Y–Cp": [136]}, "centre's_charge_e": {"intrinsic": 0.79, "Bader": 1.38}, "centre's_intrinsic_spin_population": 0.97, "dipole_moment_D": 0.14, "highest_filled_level_eV": -3.43, "orbital_gap_eV": 1.95, "zero_point_energy_kJ_per_mol": 439.0, "entropy_at_298_K_J_per_mol_K": 425, "strongest_harmonic_infrared_bands_[cm⁻¹,km/mol]": [[788, 168], [795, 180], [851, 52], [1038, 49], [3229, 101]], "atoms_Å": "Y 0.000 0.000 0.000; C 0.299 0.209 -2.585; C 0.656 -1.117 -2.268; C 1.850 -1.074 -1.516; C 2.226 0.276 -1.367; C 1.263 1.071 -2.023; H -0.562 0.514 -3.163; H 0.127 -2.008 -2.573; H 2.388 -1.929 -1.133; H 3.102 0.641 -0.851; H 1.276 2.148 -2.100; C -2.515 0.608 -0.362; C -2.476 -0.087 0.864; C -1.775 0.711 1.792; C -1.385 1.902 1.142; C -1.846 1.837 -0.189; H -2.990 0.266 -1.269; H -2.919 -1.052 1.060; H -1.582 0.462 2.825; H -0.852 2.728 1.589; H -1.716 2.599 -0.943"}}, {"species": "vinyl", "name": "vinyl radical", "formula": "C2H3", "smiles": "[CH]=C", "spin": "doublet", "⟨S²⟩_in_ωB97M-V": 0.762}], "notes_on_the_results": {"doubts": ["The DFT code warned of YCp2 in CCSD(T) (large singles), so that method's value is less sure."]}, "run_times": ["search over shapes, conformers and spins, with the learned potential OrbMol-v2, 3 runs (5 to 26 atoms): 14 to 181 s each on 4 vCPUs (AMD EPYC).", "PBE0-D3(BJ) relaxations and vibrations, in the DFT code (26 atoms): 279 s on 16 vCPUs (AMD EPYC).", "single points in four functionals, with PBE0's charges and bond orders, in the DFT code (26 atoms): 151 s on 16 vCPUs (AMD EPYC).", "PBE0-D3(BJ) relaxations and vibrations, in the DFT code (21 atoms): 814 s on 8 vCPUs (AMD EPYC).", "single points in four functionals, with PBE0's charges and bond orders, in the DFT code (21 atoms): 491 s on 8 vCPUs (AMD EPYC).", "PBE0-D3(BJ) relaxations and vibrations, in the DFT code (5 atoms): 19 s on 4 vCPUs (AMD EPYC).", "single points in four functionals, with PBE0's charges and bond orders, in the DFT code (5 atoms): 16 s on 4 vCPUs (AMD EPYC).", "PBE0 single points without and with spin–orbit coupling, in the DFT code, 2 runs (21 to 26 atoms): 39 to 301 s each on 8 vCPUs (AMD EPYC).", "CCSD(T) in a triple-zeta basis, and MP2 in a quadruple-zeta one, in the DFT code, 2 runs (21 to 26 atoms): 53 to 146 s each on one H200.", "PBE0 single points without and with spin–orbit coupling, in the DFT code (5 atoms): 5 s on 4 vCPUs (AMD EPYC).", "CCSD(T) in a triple-zeta basis, and MP2 in a quadruple-zeta one, in the DFT code (5 atoms): 8 s on 4 vCPUs (AMD EPYC).", "PBE0-D3(BJ) single points of the two unrelaxed fragments, in the DFT code (21 atoms): 31 s on 8 vCPUs (AMD EPYC)."]}